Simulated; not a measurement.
{"formula": "Ag2In2Te3Se", "space_group": "C2", "property": "Bader charges", "method": {"name": "r²SCAN+rVV10, with Bader's analysis of the density", "program": "our DFT code", "known_error": "In our tests on over 100 crystals, our DFT code's and VASP's mean charges of an element differed by 0.01 e in the median, and by about 0.3 e at most, in perchlorates, where our DFT code's match a calculation with all the electrons."}, "notes": ["A Bader charge is not an oxidation state: in a salt it's usually smaller, and in an alloy it also counts how the atoms share the space.", "Our own script averages the atoms' charges, and gives any maximum of the density on a bond between two like atoms of a non-metal or metalloid to those atoms.", "The values leave out spin–orbit coupling.", "The remaining notes are on the crystal's structure and ground state.", "The ground state's two gaps alone don't show whether spin–orbit coupling has inverted the bands.", "r²SCAN+rVV10 puts Cu's and Ag's filled d levels too high, so such a compound's gap is typically 0.6 to 1.1 eV too narrow, and can close.", "With spin–orbit coupling a gap in r²SCAN+rVV10 is usually too narrow, unless the bands are inverted, so it needn't be nearer the real one than the gap without."], "values": {"mean_charges_e": {"Ag": 0.19, "In": 0.91, "Te": -0.49, "Se": -0.74}, "mean_basin_volumes_Å3": {"Ag": 25.1, "In": 23.8, "Te": 41.3, "Se": 33.5}}, "structure": {"cell": {"a": 13.976, "b": 6.409, "c": 6.364, "beta": 116.45}, "sites": [["Ag", "4c", 0.1182, 0, 0.8542], ["In", "4c", 0.1224, 0.4797, 0.381], ["Te", "2a", 0, 0.739, 0], ["Te", "4c", 0.2503, 0.7358, 0.7579], ["Se", "2b", 0, 0.2464, 0.5]], "relaxed_in": "r²SCAN+rVV10", "starting_structure": "a calculated one from the Open Quantum Materials Database"}, "ground_state": {"method": "r²SCAN+rVV10", "program": "our DFT code", "energy_above_hull_meV_per_atom": 6, "magnetic_order": "none"}, "run_times": {"this_property": ["Our DFT code, r²SCAN+rVV10 single point with Bader charges (8 atoms, 147 k-points): 50 s on 4 vCPUs (Intel Xeon)."]}}